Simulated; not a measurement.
{"formula": "TiW", "space_group": "Amm2", "property": "surface energy and work function", "of": {"face": "(0 0 1)", "terminations": ["Ti3W, with Ti at 2.16 Å beneath it as cut", "3 W, with Ti at 0.11 Å beneath it as cut"]}, "method": {"name": "r²SCAN on a slab", "program": "dft", "known_error": "In our r²SCAN tests, work functions were 0.2 eV too low on average and up to 0.7 (37 faces of 16 crystals), and five elements' mean surface energies within 21% of measurement; compounds' are untested."}, "notes": ["The surface stress is rough: in our test on one face of a metal, it went from 0.8 to 1.9 N/m with the mesh and the thickness.", "The cut breaks 42.0 Ti–W (2.79 to 3.21 Å), 7.0 Ti–Ti (2.77 Å) and 7.0 W–W (2.74 Å) bonds per nm², for the two new faces together.", "The slab's two sides differ, so its energy and stress are their means, and any pair of numbers is in the order of the terminations.", "The slab is bare and stoichiometric. A learned potential (PET-OMat) chose its cut and starting positions, from which r²SCAN relaxed it, with its middle held. A reconstruction may have been missed, and no other thickness was tried.", "The values leave out spin–orbit coupling."], "values": {"mean_surface_energy_J_per_m2": 2.59, "work_function_eV": [4.5, 4.66], "mean_tensile_surface_stress_averaged_over_directions_N_per_m": 1.6, "outer_atoms_move_out_from_slab_middle_A": [{"W": -0.17, "Ti": -0.07}, {"W": -0.15}]}, "structure": {"cell": {"a": 4.477, "b": 6.385, "c": 8.997}, "sites": [["Ti", "2a", 0, 0, 0], ["Ti", "2b", 0.5, 0, 0.2334], ["Ti", "4d", 0, 0.2336, 0.7402], ["W", "2a", 0, 0, 0.4856], ["W", "2b", 0.5, 0, 0.7443], ["W", "4e", 0.5, 0.2465, 0.4894]], "relaxed_in": "r²SCAN", "starting_structure": "a calculated one from the Open Quantum Materials Database", "slab": {"atoms": 24, "thickness_A": 13.5, "surface_cell": {"a": 4.48, "b": 6.39, "gamma": 90.0}}}, "ground_state": {"method": "r²SCAN", "program": "dft", "energy_above_hull_meV_per_atom": 45, "magnetic_order": "none"}, "notes_on_the_results": {"notes": ["Another cut of this face gives 2.62 J/m², as the mean of its two sides."]}, "run_times": {"this_property": ["The learned potential PET-OMat, first guess at the structure, which DFT may not use (8 atoms): 7 s on 4 vCPUs (Intel Xeon).", "The learned potential PET-OMat, screening and relaxations of candidate slabs, 3 runs (at most 112 atoms): from 36 s (1 face) to 88 s (12 faces) on 16 vCPUs, summing to 2.9 min.", "r²SCAN relaxation in a fixed cell, 5 runs (cell with vacuum): from 41 s (24 atoms, 54 k-points, 5 steps) to 3.0 min (48 atoms, 36 k-points, 7 steps) on 16 vCPUs (AMD EPYC), summing to 6.7 min.", "r²SCAN single point, 9 runs: from 21 s (8 atoms, 1,500 k-points) to 2.6 min (48 atoms, 64 k-points, cell with vacuum) on 16 vCPUs, summing to 8.6 min.", "Together these used 4.9 vCPU-hours.", "These runs were for 5 cuts of its faces together."]}}